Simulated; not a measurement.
{"formula": "Ba3Ga2Sn2", "space_group": "Immm", "property": "Bader charges", "method": {"name": "r²SCAN, with Bader's analysis of the density", "program": "our DFT code", "known_error": "In our tests on over 100 crystals, our DFT code's and VASP's mean charges of an element differed by 0.01 e in the median, and by about 0.3 e at most, in perchlorates, where our DFT code's match a calculation with all the electrons."}, "notes": ["Sites are numbered by element in the order of the structure's list, and are given only where an element's atoms differ by 0.05 e or more.", "A Bader charge is not an oxidation state: in a salt it's usually smaller, and in an alloy it also counts how the atoms share the space.", "Our own script averages the atoms' charges, and gives any maximum of the density on a bond between two like atoms of a non-metal or metalloid to those atoms.", "Electrons between the atoms, as in an electride, count as an atom's unless the density has a maximum there.", "The values leave out spin–orbit coupling."], "structure": {"cell": {"a": 4.589, "b": 5.233, "c": 20.466}, "sites": [["Ba", "2a", 0, 0, 0], ["Ba", "4j", 0.5, 0, 0.1804], ["Ga", "4i", 0, 0, 0.4404], ["Sn", "4j", 0.5, 0, 0.3654]], "relaxed_in": "r²SCAN", "starting_structure": "a calculated one, made by putting other elements into a structure from the Materials Project or the Crystallography Open Database and relaxing it with the learned potential PET-OMat"}, "values": {"mean_charges_e": {"Ba": 1.2, "Ga": -0.56, "Sn": -1.24}, "charges_of_unlike_sites_e": {"Ba1": 1.23, "Ba2": 1.18}, "mean_basin_volumes_Å3": {"Ba": 32.1, "Ga": 28.3, "Sn": 46.3}}, "ground_state": {"method": "r²SCAN", "program": "our DFT code", "energy_above_hull_meV_per_atom": 0, "magnetic_order": "none"}, "run_times": {"this_property": ["Our DFT code, r²SCAN single point with Bader charges (7 atoms, 392 k-points): 22 s on 4 vCPUs (AMD EPYC)."]}}